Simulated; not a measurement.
{"formula": "(NH4)2TcCl6", "space_group": "Fm-3m", "property": "effective masses", "method": {"name": "r²SCAN+rVV10 without spin–orbit coupling or phonons, as the bare bands' conductivity masses, averaged over each edge's carriers at 300 K", "program": "The DFT code and BoltzTraP2 26.3.1", "known_error": "We have no test on magnets or on crystals of molecules, whose masses depend strongly on the functional, and whose real carriers often hop as small polarons."}, "notes": ["The distance to the next band is the least at one k-point, among the states within 0.1 eV of the edge.", "The masses are averaged over magnetic domains.", "The moments are held in their order, which a real crystal may have lost at 300 K. Another order, even of nearly the same energy, can halve or double a heavy mass.", "The remaining notes are on the crystal's structure and ground state.", "Without a U, the gap in r²SCAN+rVV10 of a compound with moments on an open d shell can be several times too narrow.", "r²SCAN+rVV10 can choose the wrong magnetic order, or give one to a crystal that really has none."], "values": {"electron_mass_mₑ": 2.0, "electron_density_of_states_mass_mₑ": 3.0, "effective_density_of_conduction_states_at_300_K_per_cm3": 1.3e+20, "distance_to_the_next_conduction_band_of_its_spin_eV": 0.14, "hole_mass_mₑ": 2.3, "hole_density_of_states_mass_mₑ": 3.5, "effective_density_of_valence_states_at_300_K_per_cm3": 1.6e+20, "distance_to_the_next_valence_band_of_its_spin_eV": 0.16}, "structure": {"cell": {"a": 9.766}, "sites": [["N", "8c", 0.25, 0.25, 0.25], ["H", "32f", 0.3106, 0.3106, 0.3106], ["Tc", "4a", 0, 0, 0], ["Cl", "24e", 0.2417, 0, 0]], "relaxed_in": "r²SCAN+rVV10", "starting_structure": "a calculated one, made by putting other elements into a structure from the Materials Project or the Crystallography Open Database and relaxing it with the learned potential PET-OMat"}, "ground_state": {"method": "r²SCAN+rVV10", "program": "dft", "energy_above_hull_meV_per_atom": 0, "magnetic_order": "antiferromagnetic"}, "notes_on_the_results": {"notes": ["The magnetic cell is twice as large as the crystal's primitive cell. That folds the bands, so the next band can be the same one, brought from another wavevector."]}, "run_times": {"this_property": ["r²SCAN+rVV10 single point with band energies, 6 runs (34 atoms, 108 k-points, spin-polarised): from 11 s (bands at 20 k-points) to 70 s (bands at 320 k-points) on 16 vCPUs (Intel Xeon), summing to 4.3 min.", "BoltzTraP2, band interpolation and Boltzmann transport (34 atoms, 12 bands, 217 irreducible k-points): 4 s on 4 vCPUs (AMD EPYC).", "Together these used 69 vCPU-minutes."]}}